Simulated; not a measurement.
{"formula": "CaYbI4", "space_group": "C2/m", "property": "relaxed structure and formation energy", "method": {"name": "r²SCAN+rVV10", "program": "our DFT code", "known_error": "On layered crystals in our tests, it missed measured formation enthalpies by 0.08 eV per atom and volumes by 1.9% on average. Its competing phases and elements may have used any of our builds. Put on one zero, their energies agreed within 0.13 meV per atom in nine of ten, but about one magnetic run in fifty ended in another state."}, "notes": ["A learned potential took the relaxation's first steps, and DFT finished it. No distortion of lower symmetry was looked for, except any that an order of spins or orbitals brings, so the crystal may be unstable against one.", "The values with spin–orbit coupling rest on a further run, with no atom moved. All the others leave it out. In our tests on six compounds, our DFT code and VASP differed by 0.01 eV per atom on average in the coupling's effect on the formation energy.", "The hull is built from a list of measured and predicted phases of these elements, in the same method. Most of those were relaxed by a learned potential and then loosely by DFT, which in a few left the potential's cell as it was.", "A label such as I1 counts that element's sites, in the structure's order.", "The formation energy is relative to fcc Ca, fcc Yb and solid I₂.", "r²SCAN binds trivalent Yb too weakly, by about 0.6 eV for each Yb atom beyond its usual error, and divalent YbCl₂ by 0.4, in our tests against measurement.", "Its two gaps alone don't show whether spin–orbit coupling has inverted the bands.", "With spin–orbit coupling a gap in r²SCAN+rVV10 is usually too narrow, unless the bands are inverted, so it needn't be nearer the real one than the gap without."], "values": {"formation_energy_eV_per_atom": -1.796, "energy_above_hull_meV_per_atom": 0, "cohesive_energy_eV_per_atom": 3.51, "band_gap_eV": 0.9, "gap_is_direct": true, "least_direct_gap_eV": 0.9, "density_g_per_cm3": 5.03, "volume_Å3_per_atom": 39.64, "magnetic_order": "none", "formation_energy_with_spin_orbit_eV_per_atom": -1.758, "band_gap_with_spin_orbit_eV": 0.41, "least_direct_gap_with_spin_orbit_eV": 0.41, "dimensions_of_bonding": 2, "is_polar": false, "nearest_neighbours_Å": {"Yb–I": 3.11, "Ca–I": 3.12}, "neighbours": {"Ca": "6 I (4 at 3.12 and 2 at 3.13 Å) [CaI₆ octahedron]", "Yb": "6 I at 3.11 Å [YbI₆ octahedron]", "I1": "2 Yb at 3.11 Å and 1 Ca at 3.13 Å", "I2": "1 Yb at 3.11 Å and 2 Ca at 3.12 Å"}, "lowest_mixture_of_other_formulas": [{"formula": "CaI2", "space_group": "P-3m1", "share_of_atoms": 0.5, "formation_energy_eV_per_atom": -1.849, "structure_is_from": "the Materials Project"}, {"formula": "YbI2", "space_group": "P-3m1", "share_of_atoms": 0.5, "formation_energy_eV_per_atom": -1.744, "structure_is_from": "the Materials Project"}], "energy_above_that_mixture_meV_per_atom": 0}, "structure": {"cell": {"a": 15.936, "b": 4.435, "c": 7.684, "beta": 118.84}, "sites": [["Ca", "2a", 0, 0, 0], ["Yb", "2d", 0, 0.5, 0.5], ["I", "4i", 0.1275, 0, 0.4624], ["I", "4i", 0.3725, 0, 0.0407]], "relaxed_in": "r²SCAN+rVV10", "before_relaxation": {"source": "a calculated one from the Open Quantum Materials Database", "space_group": "C2/m", "cell": {"a": 16.822, "b": 4.508, "c": 7.815, "beta": 117.56}, "sites": [["Ca", "2a", 0, 0, 0], ["Yb", "2d", 0, 0.5, 0.5], ["I", "4i", 0.1179, 0, 0.4499], ["I", "4i", 0.382, 0, 0.0506]]}}, "notes_on_the_results": {"notes": ["Through its 6 I, Ca shares edges with 2 Ca and 4 Yb. Through its 6 I, Yb shares edges with 4 Ca and 2 Yb.", "The strongest bonds, judged by their lengths, form layers, and the shortest contact between those is I–I at 4.26 Å.", "Another structure of this formula, one built by analogy with a form of SrCaI₄, in space group P2/m, is level with the crystal, and has nearly the same volume.", "No moments survive from a start with parallel spins.", "The band gap is direct, at the zone-boundary point k = (1, 0, 0). The valence bands are as high at Γ, to within 0.01 eV. The conduction bands are as low at the zone-boundary point k = (0.5, 0.5, −0.5), to within 0.01 eV. r²SCAN puts ytterbium's filled 4f states too high, so the real gap may be much wider than r²SCAN's. Here k is in the reciprocal axes of the conventional cell."]}, "run_times": {"relaxation_and_ground_state": ["The learned potential PET-MAD, first guess at the structure, which DFT may not use (6 atoms): 12 s on 4 vCPUs (Intel Xeon).", "Our DFT code, r²SCAN+rVV10 single point, 3 runs (6 atoms): from 13 s (48 k-points) to 25 s (45 k-points, spin-polarised) on 4 vCPUs (Intel Xeon), summing to 55 s.", "Our DFT code, r²SCAN+rVV10 relaxation (6 atoms, 45 k-points, 6 steps): 26 s on 4 vCPUs (Intel Xeon).", "Our DFT code, r²SCAN+rVV10 relaxation, 2 runs (6 atoms): 11 s (200 k-points, 2 steps) and 14 s (96 k-points, 4 steps) on 16 vCPUs (Intel Xeon).", "Our DFT code, r²SCAN+rVV10 single point with band energies (6 atoms, 96 k-points, bands at 157 k-points): 12 s on 16 vCPUs (Intel Xeon).", "Our DFT code, r²SCAN+rVV10 single point with band energies (6 atoms, 96 k-points, bands at 32 k-points): 30 s on 4 vCPUs (Intel Xeon).", "Our DFT code, r²SCAN+rVV10+SOC single point with band energies, 2 runs (6 atoms, 48 k-points): 11 s (bands at 10 k-points) and 17 s (with a search for the band edges over many further k-points) on 16 vCPUs (Intel Xeon).", "Together these used 26 vCPU-minutes."]}}